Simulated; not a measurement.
{"formula": "Sc2Ga", "space_group": "P6_3/mmc", "property": "magnetic ground state among collinear orders", "method": {"name": "r²SCAN", "program": "dft", "known_error": "On metals with no moment on V to Ni or in an f shell in our tests, it told rightly whether a magnet has a net moment or is an antiferromagnet in 4 of 7, gave moments to 7 of 18 that have no magnetic order, and made weak magnets' moments several times too large. Its competing phases and elements may have used any of our builds. Put on one zero, their energies agreed within 0.13 meV per atom in nine of ten, but about one magnetic run in fifty ended in another state."}, "notes": ["The moments are spins alone, and a site's is that within a sphere whose radius is about 0.4 of its atom's shortest bond.", "A label such as Sc1 counts that element's sites, in the structure's order.", "The polarisation is averaged over about 0.1 eV."], "caution": "Some of these results are doubtful; see the notes after them.", "structure": {"cell": {"a": 4.798, "c": 6.12}, "sites": [["Sc", "2a", 0, 0, 0], ["Sc", "2c", "1/3", "2/3", 0.25], ["Ga", "2d", "1/3", "2/3", 0.75]], "relaxed_in": "r²SCAN", "starting_structure": "a calculated one from the Alexandria database"}, "values": {"magnetic_order": "ferromagnetic", "kind_of_order_is_decided_in_this_method": false, "net_moment_μB_per_formula_unit": 0.9, "magnetisation_T": 0.17, "site_moments_μB": {"Sc1": 0.4, "Sc2": 0.22, "Ga": -0.06}, "spin_polarisation_at_fermi_level_percent": 77, "list_of_orders": [{"order": "parallel spins", "energy_meV_per_magnetic_atom": 0}, {"order": "spins opposed in 1/3 of the Sc1–Sc1 pairs at 4.80 Å (0.3 μB on only 3/4 of the Sc)", "energy_meV_per_magnetic_atom": 6.3}, {"order": "spins opposed in 2/3 of the Sc1–Sc1 pairs at 4.80 Å (0.3 μB on only half of the Sc)", "energy_meV_per_magnetic_atom": 13.1}, {"order": "no moments", "energy_meV_per_magnetic_atom": 21}]}, "ground_state": {"method": "r²SCAN", "program": "dft", "energy_above_hull_meV_per_atom": 0}, "notes_on_the_results": {"notes": ["By their coarse meshes of k-points, the list's energies can be several meV off.", "The magnetic order is undecided, since the lowest states are too close to rank with confidence. One of them has opposed spins and no net moment, and the values are for another. DFT often gives a metal weak moments that the real one lacks, so this one's may not be real.", "This is the lowest state found from 11 collinear starts. The list's distances and energies, per Sc, are from rougher runs with fewer k-points, on the structure relaxed from parallel spins. With the two compared states relaxed and with the full k-points, the best other state lies 3.4 meV per Sc higher."]}}